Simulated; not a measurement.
{"series": "A monolayer of SnSe", "what_changes": "the strain along y (with x held)", "about": "These values are gathered from the members' own records, and the series may have further members that aren't given here. A pair of members is compared in the methods that have both. The methods disagree on it if two put it in opposite orders, each by more than any stated margin, and it's otherwise too close to tell if one is within that margin. Signs are counted likewise. A percentage is null where the mean size is within the margin. Agreement between methods doesn't show that they're right.", "quantities": [{"quantity": "the size of the polarisation along x, in pC/m", "methods_and_checks": ["Plane-wave PAW DFT in VASP, for free-standing layers with static nuclei, each in its method's own structure. Any values in HSE06 or the RPA are instead single points on the r²SCAN+rVV10 structures. Each layer's type of structure is assumed, and it may never have been made in that form. The layer has two puckered planes, in a rectangular cell of 4 atoms. Its polar shift is the metals' along x (armchair), against the chalcogens that they face across the layer. The barrier is the top of the path over the polar form, with that form's lattice held. A free lattice could instead turn its polar axis by way of the form with the shift along the diagonal, which lies far lower. Polarisations, energies and gaps weren't checked against measurements. r²SCAN+rVV10's polar displacements are 21% off those measured in bulk crystals."], "members": [{"member": "−2% strain", "r²SCAN+rVV10": 313.0, "r²SCAN": 358.0, "HSE06": 310.0, "PBEsol": 0.0, "LDA": 0.0}, {"member": "0% strain", "r²SCAN+rVV10": 306.0, "r²SCAN": 348.0, "HSE06": 303.0, "PBEsol": 0.0, "LDA": 0.0}, {"member": "+2% strain", "note": "In PBEsol and LDA it's unstable, and is left out. Its own record lists a doubt.", "r²SCAN+rVV10": 299.0, "r²SCAN": 338.0, "HSE06": 295.0}, {"member": "+4% strain", "note": "In PBEsol and LDA it's unstable, and is left out. In PBEsol and LDA another form lies lower. In PBEsol and LDA its energies are single points with 20×20 k-points, which is finer than in most cases. Its own record lists a doubt.", "r²SCAN+rVV10": 293.0, "r²SCAN": 329.0, "HSE06": 289.0}], "agreement": {"margin": 2.0, "all methods": {"on_each_member's_sign": {"agree": 2, "disagree": 0, "too_close_to_tell": 2}, "on_each_pair's_order": {"agree": 5, "disagree": 0, "too_close_to_tell": 1}}, "r²SCAN against r²SCAN+rVV10": {"on_each_member's_sign": {"agree": 4, "disagree": 0}, "on_each_pair's_order": {"agree": 6, "disagree": 0}, "mean_difference": 40.5, "mean_absolute_difference_as_percent_of_the_mean_size": 13.4, "mean_absolute_difference_in_changes_between_members_as_percent_of_their_mean_size": 44.8}, "HSE06 against r²SCAN+rVV10": {"on_each_member's_sign": {"agree": 4, "disagree": 0}, "on_each_pair's_order": {"agree": 6, "disagree": 0}, "mean_difference": -3.5, "mean_absolute_difference_as_percent_of_the_mean_size": 1.2, "mean_absolute_difference_in_changes_between_members_as_percent_of_their_mean_size": 6.0}, "PBEsol against r²SCAN+rVV10": {"on_each_member's_sign": {"agree": 0, "disagree": 0, "too_close_to_tell": 2}, "on_each_pair's_order": {"agree": 0, "disagree": 0, "too_close_to_tell": 1}, "mean_difference": -310.0, "mean_absolute_difference_as_percent_of_the_mean_size": 100.0, "mean_absolute_difference_in_changes_between_members_as_percent_of_their_mean_size": 100.0}, "LDA against r²SCAN+rVV10": {"on_each_member's_sign": {"agree": 0, "disagree": 0, "too_close_to_tell": 2}, "on_each_pair's_order": {"agree": 0, "disagree": 0, "too_close_to_tell": 1}, "mean_difference": -310.0, "mean_absolute_difference_as_percent_of_the_mean_size": 100.0, "mean_absolute_difference_in_changes_between_members_as_percent_of_their_mean_size": 100.0}}}, {"quantity": "the barrier to uniform reversal with the lattice held, in meV per cell", "methods_and_checks": ["Plane-wave PAW DFT in VASP, for free-standing layers with static nuclei, each in its method's own structure. Any values in HSE06 or the RPA are instead single points on the r²SCAN+rVV10 structures. Each layer's type of structure is assumed, and it may never have been made in that form. The layer has two puckered planes, in a rectangular cell of 4 atoms. Its polar shift is the metals' along x (armchair), against the chalcogens that they face across the layer. The barrier is the top of the path over the polar form, with that form's lattice held. A free lattice could instead turn its polar axis by way of the form with the shift along the diagonal, which lies far lower. Polarisations, energies and gaps weren't checked against measurements. r²SCAN+rVV10's polar displacements are 21% off those measured in bulk crystals."], "members": [{"member": "−2% strain", "r²SCAN+rVV10": 63.84, "r²SCAN": 113.73, "HSE06": 57.1}, {"member": "0% strain", "r²SCAN+rVV10": 66.63, "r²SCAN": 114.68, "HSE06": 58.39, "RPA@PBEsol": 64.61}, {"member": "+2% strain", "note": "In PBEsol and LDA it's unstable, and is left out. Its own record lists a doubt.", "r²SCAN+rVV10": 61.11, "r²SCAN": 112.21, "HSE06": 55.84}, {"member": "+4% strain", "note": "In PBEsol and LDA it's unstable, and is left out. In PBEsol and LDA another form lies lower. In PBEsol and LDA its energies are single points with 20×20 k-points, which is finer than in most cases. Its own record lists a doubt.", "r²SCAN+rVV10": 45.36, "r²SCAN": 107.2, "HSE06": 41.58}], "agreement": {"margin": 0.5, "all methods": {"on_each_member's_sign": {"agree": 4, "disagree": 0}, "on_each_pair's_order": {"agree": 6, "disagree": 0}}, "r²SCAN against r²SCAN+rVV10": {"on_each_member's_sign": {"agree": 4, "disagree": 0}, "on_each_pair's_order": {"agree": 6, "disagree": 0}, "mean_difference": 52.7, "mean_absolute_difference_as_percent_of_the_mean_size": 89.0, "mean_absolute_difference_in_changes_between_members_as_percent_of_their_mean_size": 64.0}, "HSE06 against r²SCAN+rVV10": {"on_each_member's_sign": {"agree": 4, "disagree": 0}, "on_each_pair's_order": {"agree": 6, "disagree": 0}, "mean_difference": -6.01, "mean_absolute_difference_as_percent_of_the_mean_size": 10.1, "mean_absolute_difference_in_changes_between_members_as_percent_of_their_mean_size": 22.3}}}, {"quantity": "the energy with no polar shift over the polar form's, on that form's lattice, in meV per cell", "methods_and_checks": ["Plane-wave PAW DFT in VASP, for free-standing layers with static nuclei, each in its method's own structure. Any values in HSE06 or the RPA are instead single points on the r²SCAN+rVV10 structures. Each layer's type of structure is assumed, and it may never have been made in that form. The layer has two puckered planes, in a rectangular cell of 4 atoms. Its polar shift is the metals' along x (armchair), against the chalcogens that they face across the layer. The barrier is the top of the path over the polar form, with that form's lattice held. A free lattice could instead turn its polar axis by way of the form with the shift along the diagonal, which lies far lower. Polarisations, energies and gaps weren't checked against measurements. r²SCAN+rVV10's polar displacements are 21% off those measured in bulk crystals."], "members": [{"member": "−2% strain", "r²SCAN+rVV10": 72.58, "r²SCAN": 146.02, "PBEsol": 0.0, "LDA": 0.0, "HSE06": 64.75}, {"member": "0% strain", "r²SCAN+rVV10": 77.41, "r²SCAN": 152.32, "PBEsol": 0.0, "LDA": 0.0, "HSE06": 68.54}, {"member": "+2% strain", "note": "In PBEsol and LDA it's unstable, and is left out. Its own record lists a doubt.", "r²SCAN+rVV10": 83.68, "r²SCAN": 159.65, "HSE06": 73.58}, {"member": "+4% strain", "note": "In PBEsol and LDA it's unstable, and is left out. In PBEsol and LDA another form lies lower. In PBEsol and LDA its energies are single points with 20×20 k-points, which is finer than in most cases. Its own record lists a doubt.", "r²SCAN+rVV10": 91.22, "r²SCAN": 167.64, "HSE06": 79.71}], "agreement": {"margin": 0.5, "all methods": {"on_each_member's_sign": {"agree": 2, "disagree": 0, "too_close_to_tell": 2}, "on_each_pair's_order": {"agree": 5, "disagree": 0, "too_close_to_tell": 1}}, "r²SCAN against r²SCAN+rVV10": {"on_each_member's_sign": {"agree": 4, "disagree": 0}, "on_each_pair's_order": {"agree": 6, "disagree": 0}, "mean_difference": 75.2, "mean_absolute_difference_as_percent_of_the_mean_size": 92.6, "mean_absolute_difference_in_changes_between_members_as_percent_of_their_mean_size": 16.1}, "HSE06 against r²SCAN+rVV10": {"on_each_member's_sign": {"agree": 4, "disagree": 0}, "on_each_pair's_order": {"agree": 6, "disagree": 0}, "mean_difference": -9.58, "mean_absolute_difference_as_percent_of_the_mean_size": 11.8, "mean_absolute_difference_in_changes_between_members_as_percent_of_their_mean_size": 19.7}, "PBEsol against r²SCAN+rVV10": {"on_each_member's_sign": {"agree": 0, "disagree": 0, "too_close_to_tell": 2}, "on_each_pair's_order": {"agree": 0, "disagree": 0, "too_close_to_tell": 1}, "mean_difference": -75.0, "mean_absolute_difference_as_percent_of_the_mean_size": 100.0, "mean_absolute_difference_in_changes_between_members_as_percent_of_their_mean_size": 100.0}, "LDA against r²SCAN+rVV10": {"on_each_member's_sign": {"agree": 0, "disagree": 0, "too_close_to_tell": 2}, "on_each_pair's_order": {"agree": 0, "disagree": 0, "too_close_to_tell": 1}, "mean_difference": -75.0, "mean_absolute_difference_as_percent_of_the_mean_size": 100.0, "mean_absolute_difference_in_changes_between_members_as_percent_of_their_mean_size": 100.0}}}, {"quantity": "the polar shift along x, in Å", "methods_and_checks": ["Plane-wave PAW DFT in VASP, for free-standing layers with static nuclei, each in its method's own structure. Any values in HSE06 or the RPA are instead single points on the r²SCAN+rVV10 structures. Each layer's type of structure is assumed, and it may never have been made in that form. The layer has two puckered planes, in a rectangular cell of 4 atoms. Its polar shift is the metals' along x (armchair), against the chalcogens that they face across the layer. The barrier is the top of the path over the polar form, with that form's lattice held. A free lattice could instead turn its polar axis by way of the form with the shift along the diagonal, which lies far lower. Polarisations, energies and gaps weren't checked against measurements. r²SCAN+rVV10's polar displacements are 21% off those measured in bulk crystals."], "members": [{"member": "−2% strain", "r²SCAN+rVV10": 0.35, "r²SCAN": 0.428, "PBEsol": 0.001, "LDA": -0.002}, {"member": "0% strain", "r²SCAN+rVV10": 0.364, "r²SCAN": 0.443, "PBEsol": 0.007, "LDA": 0.003}, {"member": "+2% strain", "note": "In PBEsol and LDA it's unstable, and is left out. Its own record lists a doubt.", "r²SCAN+rVV10": 0.38, "r²SCAN": 0.46}, {"member": "+4% strain", "note": "In PBEsol and LDA it's unstable, and is left out. In PBEsol and LDA another form lies lower. In PBEsol and LDA its energies are single points with 20×20 k-points, which is finer than in most cases. Its own record lists a doubt.", "r²SCAN+rVV10": 0.399, "r²SCAN": 0.479}], "agreement": {"margin": 0.01, "all methods": {"on_each_member's_sign": {"agree": 2, "disagree": 0, "too_close_to_tell": 2}, "on_each_pair's_order": {"agree": 5, "disagree": 0, "too_close_to_tell": 1}}, "r²SCAN against r²SCAN+rVV10": {"on_each_member's_sign": {"agree": 4, "disagree": 0}, "on_each_pair's_order": {"agree": 6, "disagree": 0}, "mean_difference": 0.0793, "mean_absolute_difference_as_percent_of_the_mean_size": 21.2, "mean_absolute_difference_in_changes_between_members_as_percent_of_their_mean_size": 4.3}, "PBEsol against r²SCAN+rVV10": {"on_each_member's_sign": {"agree": 0, "disagree": 0, "too_close_to_tell": 2}, "on_each_pair's_order": {"agree": 0, "disagree": 0, "too_close_to_tell": 1}, "mean_difference": -0.353, "mean_absolute_difference_as_percent_of_the_mean_size": 98.9, "mean_absolute_difference_in_changes_between_members_as_percent_of_their_mean_size": 57.1}, "LDA against r²SCAN+rVV10": {"on_each_member's_sign": {"agree": 0, "disagree": 0, "too_close_to_tell": 2}, "on_each_pair's_order": {"agree": 0, "disagree": 0, "too_close_to_tell": 1}, "mean_difference": -0.356, "mean_absolute_difference_as_percent_of_the_mean_size": 99.9, "mean_absolute_difference_in_changes_between_members_as_percent_of_their_mean_size": 64.3}}}, {"quantity": "the gap, in eV", "methods_and_checks": ["Plane-wave PAW DFT in VASP, for free-standing layers with static nuclei, each in its method's own structure. Any values in HSE06 or the RPA are instead single points on the r²SCAN+rVV10 structures. Each layer's type of structure is assumed, and it may never have been made in that form. The layer has two puckered planes, in a rectangular cell of 4 atoms. Its polar shift is the metals' along x (armchair), against the chalcogens that they face across the layer. The barrier is the top of the path over the polar form, with that form's lattice held. A free lattice could instead turn its polar axis by way of the form with the shift along the diagonal, which lies far lower. Polarisations, energies and gaps weren't checked against measurements. r²SCAN+rVV10's polar displacements are 21% off those measured in bulk crystals."], "members": [{"member": "−2% strain", "r²SCAN+rVV10": 1.205, "r²SCAN": 1.301, "PBEsol": 0.434, "PBEsol with spin–orbit coupling": 0.398, "LDA": 0.413, "HSE06": 1.43}, {"member": "0% strain", "r²SCAN+rVV10": 1.376, "r²SCAN": 1.476, "PBEsol": 0.643, "PBEsol with spin–orbit coupling": 0.599, "LDA": 0.598, "HSE06": 1.61}, {"member": "+2% strain", "note": "In PBEsol and LDA it's unstable, and is left out. Its own record lists a doubt.", "r²SCAN+rVV10": 1.497, "r²SCAN": 1.637, "HSE06": 1.735}, {"member": "+4% strain", "note": "In PBEsol and LDA it's unstable, and is left out. In PBEsol and LDA another form lies lower. In PBEsol and LDA its energies are single points with 20×20 k-points, which is finer than in most cases. Its own record lists a doubt.", "r²SCAN+rVV10": 1.495, "r²SCAN": 1.636, "HSE06": 1.745}], "agreement": {"margin": 0.02, "all methods": {"on_each_member's_sign": {"agree": 4, "disagree": 0}, "on_each_pair's_order": {"agree": 5, "disagree": 0, "too_close_to_tell": 1}}, "r²SCAN against r²SCAN+rVV10": {"on_each_member's_sign": {"agree": 4, "disagree": 0}, "on_each_pair's_order": {"agree": 5, "disagree": 0, "too_close_to_tell": 1}, "mean_difference": 0.119, "mean_absolute_difference_as_percent_of_the_mean_size": 8.6, "mean_absolute_difference_in_changes_between_members_as_percent_of_their_mean_size": 17.6}, "HSE06 against r²SCAN+rVV10": {"on_each_member's_sign": {"agree": 4, "disagree": 0}, "on_each_pair's_order": {"agree": 5, "disagree": 0, "too_close_to_tell": 1}, "mean_difference": 0.237, "mean_absolute_difference_as_percent_of_the_mean_size": 17.0, "mean_absolute_difference_in_changes_between_members_as_percent_of_their_mean_size": 7.9}, "PBEsol against r²SCAN+rVV10": {"on_each_member's_sign": {"agree": 2, "disagree": 0}, "on_each_pair's_order": {"agree": 1, "disagree": 0}, "mean_difference": -0.752, "mean_absolute_difference_as_percent_of_the_mean_size": 58.3, "mean_absolute_difference_in_changes_between_members_as_percent_of_their_mean_size": 22.2}, "PBEsol with spin–orbit coupling against r²SCAN+rVV10": {"on_each_member's_sign": {"agree": 2, "disagree": 0}, "on_each_pair's_order": {"agree": 1, "disagree": 0}, "mean_difference": -0.792, "mean_absolute_difference_as_percent_of_the_mean_size": 61.4, "mean_absolute_difference_in_changes_between_members_as_percent_of_their_mean_size": 17.5}, "LDA against r²SCAN+rVV10": {"on_each_member's_sign": {"agree": 2, "disagree": 0}, "on_each_pair's_order": {"agree": 1, "disagree": 0}, "mean_difference": -0.785, "mean_absolute_difference_as_percent_of_the_mean_size": 60.8, "mean_absolute_difference_in_changes_between_members_as_percent_of_their_mean_size": 8.2}}}]}